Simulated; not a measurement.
{"formula": "Dy3CuSiS7", "space_group": "P6_3", "property": "phonon spectrum", "method": {"name": "harmonic phonons by finite displacements in r²SCAN", "program": "Our DFT code for the forces and phonopy 4.13 for the interpolation, with our own scripts for the force constants and sums", "known_error": "In our tests of r²SCAN on insulators without moments, the highest optical frequency at Γ, without any longitudinal shift, was typically 1.3% from the measured one (91 crystals) and the entropy at 298 K 1.2% (62), with nine in ten within about 6 and 4%, but one soft polar mode was 30% too low."}, "notes": ["The force constants are from frozen waves at 4 distinct wavevectors, on a superlattice that is at least 11 Å across.", "The LO–TO splitting is from Born charges and ε∞ found by perturbation theory in our DFT code with r²SCAN.", "The optical frequencies at Γ are without the shift of the longitudinal modes.", "The sums over the modes are given whether or not the crystal survives to each temperature, and leave out anharmonicity and thermal expansion.", "The sums also lack the part of the 4f electrons that are held in the core.", "An instability between the calculated wavevectors could be missed, as could a weak one to a uniform strain.", "The Debye temperature is that of a Debye spectrum with the same mean frequency, and can lie far from the usual one, which rests on the sound waves.", "The dispersion's lines are in the reciprocal axes of the conventional cell, and run from Γ up to the wave that doubles the primitive cell. A point with * is interpolated, which is least sure for the lowest branches, and can make a real mode imaginary. At ζ = 0 the longitudinal modes have their shift for that direction.", "Our tests of these vibrations against measurement had no crystal with a partly filled 4f shell in the core.", "The remaining notes are on the crystal's structure and ground state.", "Dy is calculated as trivalent, with its 4f electrons held in the core, so their moment and levels are left out. Its PAW file is pslibrary's, regenerated with an added f projector that was set by agreement with VASP.", "r²SCAN puts Cu's and Ag's filled d levels too high, so such a compound's gap is typically 0.6 to 1.1 eV too narrow, and can close."], "values": {"has_imaginary_modes": false, "highest_frequency_cm-1": 574, "optical_frequencies_at_gamma_cm-1": [49, 72, 77, 77, 78, 78, 86, 86, 86, 87, 102, 104, 104, 105, 105, 118, 118, 125, 130, 130, 138, 138, 140, 153, 157, 157, 173, 176, 176, 178, 187, 187, 202, 202, 214, 221, 224, 224, 232, 232, 233, 233, 244, 252, 259, 259, 266, 266, 270, 295, 296, 296, 306, 306, 308, 314, 328, 336, 336, 340, 340, 401, 402, 503, 503, 522, 522, 556, 561], "highest_longitudinal_frequency_at_gamma_cm-1": 574, "frequencies_at_zone_boundary_cm-1": {"M": [45, 45, 50, 52, 72, 72, 76, 78, 79, 85, 87, 90, 90, 94, 95, 101, 102, 102, 110, 121, 124, 129, 131, 136, 137, 146, 157, 162, 164, 169, 171, 176, 181, 191, 193, 197, 197, 214, 220, 226, 226, 229, 231, 235, 236, 246, 253, 258, 260, 266, 281, 288, 292, 293, 300, 306, 309, 309, 322, 329, 334, 338, 338, 340, 401, 402, 504, 515, 523, 525, 557, 559], "A": [63, 63, 64, 64, 70, 70, 72, 72, 77, 77, 86, 86, 94, 94, 112, 112, 113, 113, 121, 121, 121, 121, 124, 124, 143, 143, 149, 149, 180, 180, 181, 181, 196, 196, 196, 196, 213, 213, 215, 215, 238, 238, 240, 240, 245, 245, 260, 260, 261, 261, 272, 272, 291, 291, 300, 300, 310, 310, 321, 321, 336, 336, 337, 337, 407, 407, 514, 514, 514, 514, 572, 572], "L": [63, 63, 66, 66, 71, 71, 73, 73, 82, 82, 88, 88, 91, 91, 106, 106, 115, 115, 121, 121, 122, 122, 127, 127, 144, 144, 146, 146, 179, 179, 180, 180, 190, 190, 203, 203, 215, 215, 221, 221, 230, 230, 238, 238, 245, 245, 254, 254, 269, 269, 272, 272, 291, 291, 298, 298, 308, 308, 325, 325, 335, 335, 338, 338, 407, 407, 514, 514, 515, 515, 570, 570]}, "dispersion_cm-1": {"(ζ, 0, 0)": {"ζ = 0": [0, 0, 0, 49, 72, 77, 77, 77, 77, 86, 86, 86, 87, 101, 104, 104, 105, 105, 118, 118, 125, 130, 132, 138, 140, 153, 155, 157, 157, 173, 176, 178, 181, 187, 187, 202, 202, 214, 221, 224, 224, 232, 232, 233, 236, 244, 252, 259, 266, 266, 270, 295, 296, 296, 297, 306, 308, 310, 314, 328, 336, 336, 340, 340, 401, 402, 503, 520, 522, 522, 556, 561], "ζ = 1/4*": [26, 28, 45, 51, 67, 74, 74, 78, 78, 84, 86, 87, 91, 98, 101, 102, 102, 104, 120, 121, 123, 129, 131, 136, 139, 150, 156, 158, 162, 170, 175, 177, 181, 189, 191, 199, 200, 214, 221, 225, 226, 230, 231, 234, 236, 245, 253, 259, 262, 266, 276, 292, 294, 295, 298, 307, 308, 310, 318, 329, 335, 337, 339, 340, 401, 402, 504, 517, 522, 524, 556, 560], "ζ = 1/2": [45, 45, 50, 52, 72, 72, 76, 78, 79, 85, 87, 90, 90, 94, 95, 101, 102, 102, 110, 121, 124, 129, 131, 136, 137, 146, 157, 162, 164, 169, 171, 176, 181, 191, 193, 197, 197, 214, 220, 226, 226, 229, 231, 235, 236, 246, 253, 258, 260, 266, 281, 288, 292, 293, 300, 306, 309, 309, 322, 329, 334, 338, 338, 340, 401, 402, 504, 515, 523, 525, 557, 559]}, "(ζ, ζ, 0)": {"ζ = 0": [0, 0, 0, 49, 72, 77, 77, 77, 77, 86, 86, 86, 87, 101, 104, 104, 105, 105, 118, 118, 125, 130, 132, 138, 140, 153, 155, 157, 157, 173, 176, 178, 181, 187, 187, 202, 202, 214, 221, 224, 224, 232, 232, 233, 236, 244, 252, 259, 266, 266, 270, 295, 296, 296, 297, 306, 308, 310, 314, 328, 336, 336, 340, 340, 401, 402, 503, 520, 522, 522, 556, 561], "ζ = 1/3*": [46, 54, 59, 59, 60, 60, 74, 81, 81, 87, 89, 89, 89, 94, 94, 99, 103, 109, 109, 119, 124, 124, 134, 134, 136, 150, 150, 166, 166, 166, 170, 179, 179, 189, 195, 195, 199, 217, 217, 223, 229, 229, 234, 234, 235, 246, 253, 260, 261, 261, 285, 285, 288, 298, 298, 308, 308, 310, 323, 330, 335, 335, 339, 339, 401, 401, 504, 518, 518, 526, 558, 558], "ζ = 1/2": [45, 45, 50, 52, 72, 72, 76, 78, 79, 85, 87, 90, 90, 94, 95, 101, 102, 102, 110, 121, 124, 129, 131, 136, 137, 146, 157, 162, 164, 169, 171, 176, 181, 191, 193, 197, 197, 214, 220, 226, 226, 229, 231, 235, 236, 246, 253, 258, 260, 266, 281, 288, 292, 293, 300, 306, 309, 309, 322, 329, 334, 338, 338, 340, 401, 402, 504, 515, 523, 525, 557, 559]}, "(0, 0, ζ)": {"ζ = 0": [0, 0, 0, 50, 75, 77, 77, 77, 77, 86, 86, 86, 87, 101, 104, 104, 105, 105, 118, 118, 125, 130, 130, 138, 138, 144, 153, 157, 157, 176, 176, 178, 187, 187, 202, 202, 214, 216, 224, 224, 229, 232, 232, 233, 233, 248, 252, 259, 259, 266, 266, 270, 296, 296, 303, 306, 306, 308, 314, 332, 336, 336, 340, 340, 401, 402, 503, 503, 522, 522, 561, 574], "ζ = 1/4*": [38, 40, 58, 63, 71, 71, 72, 73, 81, 82, 83, 84, 89, 99, 108, 108, 109, 111, 118, 120, 126, 126, 128, 134, 144, 145, 150, 154, 169, 174, 183, 184, 186, 186, 193, 202, 212, 214, 215, 225, 231, 234, 235, 235, 244, 249, 252, 259, 263, 264, 267, 274, 293, 297, 300, 304, 304, 309, 317, 327, 336, 336, 338, 339, 403, 406, 507, 507, 519, 519, 565, 574], "ζ = 1/2": [63, 63, 64, 64, 70, 70, 72, 72, 77, 77, 86, 86, 94, 94, 112, 112, 113, 113, 121, 121, 121, 121, 124, 124, 143, 143, 149, 149, 180, 180, 181, 181, 196, 196, 196, 196, 213, 213, 215, 215, 238, 238, 240, 240, 245, 245, 260, 260, 261, 261, 272, 272, 291, 291, 300, 300, 310, 310, 321, 321, 336, 336, 337, 337, 407, 407, 514, 514, 514, 514, 572, 572]}}, "density_of_states": {"bin_width_cm-1": 40, "percent_of_modes": [1, 11, 15, 12, 11, 12, 10, 9, 8, 0, 3, 0, 4, 1, 2]}, "mean_frequency_cm-1": 221, "mean_frequency_by_element_cm-1": {"Dy": 100, "Cu": 150, "Si": 399, "S": 258}, "debye_temperature_of_the_mean_frequency_K": 425, "widest_gap_cm-1": 95, "branch_groups": [{"branches": 64, "range_cm-1": [0, 340], "kinetic_energy_percent": {"S": 59, "Dy": 28}}, {"branches": 2, "range_cm-1": [401, 408], "kinetic_energy_percent": {"S": 99}}, {"branches": 4, "range_cm-1": [503, 526], "kinetic_energy_percent": {"Si": 61, "S": 39}}, {"branches": 2, "range_cm-1": [556, 574], "kinetic_energy_percent": {"Si": 63, "S": 37}}], "zero_point_energy_meV_per_atom": 41.2, "vibrational_free_energy_meV_per_atom": {"50 K": 41, "100 K": 38, "200 K": 22, "298 K": -4, "600 K": -124, "1000 K": -342}, "vibrational_entropy_J_per_K_mol_atoms": {"50 K": 3.0, "100 K": 9.4, "200 K": 20.9, "298 K": 29.3, "600 K": 45.7, "1000 K": 58.2}, "isochoric_heat_capacity_J_per_K_mol_atoms": {"50 K": 5.9, "100 K": 13.0, "200 K": 19.8, "298 K": 22.2, "600 K": 24.2, "1000 K": 24.7}, "isochoric_specific_heat_at_298_K_J_per_g_K": 0.332, "mean_on_site_force_constant_N_per_m": {"Dy": 116, "Cu": 113, "Si": 313, "S": 145}, "rms_displacement_along_one_axis_at_298_K_Å": {"Dy": 0.085, "Cu": 0.103, "Si": 0.078, "S": 0.085}, "rms_displacement_along_one_axis_at_0_K_Å": {"Dy": 0.035, "Cu": 0.048, "Si": 0.046, "S": 0.05}, "rms_displacement_by_axis_at_298_K_Å": {"Dy": {"c": 0.09, "perpendicular to c": 0.082}, "Cu": {"c": 0.129, "perpendicular to c": 0.087}, "Si": {"c": 0.072, "perpendicular to c": 0.081}, "S": {"c": 0.088, "perpendicular to c": 0.083}}}, "structure": {"cell": {"a": 9.862, "c": 5.689}, "sites": [["Dy", "6c", 0.1291, 0.3574, 0], ["Cu", "2a", 0, 0, 0.4563], ["Si", "2b", "1/3", "2/3", 0.5892], ["S", "2b", "1/3", "2/3", 0.2201], ["S", "6c", 0.0943, 0.257, 0.4721], ["S", "6c", 0.1067, 0.5833, 0.7378]], "relaxed_in": "r²SCAN", "starting_structure": "a calculated one from the Materials Project"}, "ground_state": {"method": "r²SCAN", "program": "our DFT code", "energy_above_hull_meV_per_atom": 0, "magnetic_order_without_4f_moments": "none"}, "notes_on_the_results": {"notes": ["The zone's boundary is listed only where a wave doubles the cell. The softest mode there has 61% of its kinetic energy on Dy, 22% on S and 17% on Cu. Cu moves furthest."]}, "run_times": {"this_property": ["Our DFT code, r²SCAN single point (24 atoms, 72 k-points): 57 s on 4 vCPUs (AMD EPYC).", "Our DFT code, r²SCAN single point, 108 runs: from 25 s (24 atoms, 72 k-points) to 91 s (48 atoms, 36 k-points) on 16 vCPUs (AMD EPYC), summing to 1.7 h.", "Our DFT code, r²SCAN DFPT permittivity and Born charges with their ground state (24 atoms, 45 k-points, 288-point k-mesh for the field's response in a reduced basis): 7.0 min on 16 vCPUs (AMD EPYC).", "phonopy, phonon spectrum and thermal properties from given force constants (24 atoms): 5 s on 4 vCPUs (AMD EPYC).", "phonopy, phonon density of states from given force constants (24 atoms): 3 s on 4 vCPUs (AMD EPYC).", "phonopy, phonon dispersion from given force constants (24 atoms): 2 s on 4 vCPUs (AMD EPYC).", "Together these used 29 vCPU-hours."]}}